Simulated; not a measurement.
{"formula": "Ce5SmN6", "space_group": "C2/m", "property": "Bader charges", "method": {"name": "r²SCAN, with Bader's analysis of the density", "program": "our DFT code", "known_error": "In our tests on ten compounds of lanthanides with 4f in the core, our DFT code's charge on the lanthanide was 0.03 to 0.08 e higher than VASP's, and no other element's differed by more."}, "notes": ["A Bader charge is not an oxidation state: in a salt it's usually smaller, and in an alloy it also counts how the atoms share the space.", "Our own script averages the atoms' charges, and gives any maximum of the density on a bond between two like atoms of a non-metal or metalloid to those atoms.", "Electrons between the atoms, as in an electride, count as an atom's unless the density has a maximum there.", "The remaining notes are on the crystal's structure and ground state.", "Sm is calculated as trivalent, with its 4f electrons held in the core, so their moment and levels are left out. Its PAW file is pslibrary's, regenerated with an added f projector that was set by agreement with VASP.", "r²SCAN leaves the 4f electron of trivalent Ce at the Fermi level, which can make an insulator a metal. A partly filled 4f shell has several states in r²SCAN, and a calculation can end in one that is up to 0.1 eV per atom above the lowest.", "r²SCAN can give a metal moments that are too large, or that the real one lacks, and can choose the wrong order."], "caution": "The crystal's structure or ground state is in some doubt; see the notes after the results.", "values": {"mean_charges_e": {"Ce": 1.77, "Sm": 1.75, "N": -1.77}, "mean_basin_volumes_Å3": {"Ce": 18.0, "Sm": 16.8, "N": 14.8}}, "structure": {"cell": {"a": 6.213, "b": 10.756, "c": 6.212, "beta": 109.48}, "sites": [["Ce", "2a", 0, 0, 0], ["Ce", "4g", 0, 0.3336, 0], ["Ce", "4h", 0, 0.1667, 0.5], ["Sm", "2d", 0, 0.5, 0.5], ["N", "4i", 0.2486, 0, 0.7521], ["N", "8j", 0.2483, 0.1678, 0.2486]], "relaxed_in": "r²SCAN", "starting_structure": "a calculated one from the Alexandria database"}, "ground_state": {"method": "r²SCAN", "program": "our DFT code", "energy_above_hull_meV_per_atom": 1, "magnetic_order_without_the_4f_moments_of_Sm": "ferromagnetic", "kind_of_order_is_decided_in_this_method": false}, "notes_on_the_results": {"notes": ["The remaining notes are on the crystal's structure and ground state.", "The magnetic order is undecided, since the lowest states are too close to rank with confidence."]}, "run_times": {"this_property": ["Our DFT code, r²SCAN single point with Bader charges (12 atoms, 8×8×8 k-mesh, spin-polarised): 1.8 min on 16 vCPUs (Intel Xeon)."]}}